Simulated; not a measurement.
{"formula": "Na3DyY2S6", "space_group": "C2/m", "property": "electric field gradients and quadrupole couplings", "method": {"name": "r²SCAN", "program": "our DFT code", "known_error": "In our tests on 74 crystals, 83 quadrupole couplings of various elements lay typically 10% from the measured ones, and within 25% four times in five, though small ones can be far off."}, "notes": ["The gradients are for atoms at rest. Vzz is the tensor's principal value of largest size. A coupling is the size of eQVzz/h, for the isotope's tabulated quadrupole moment Q (Stone, IAEA, INDC(NDS)-0833, 2021). A site's number counts its element's sites in the structure's order.", "Any hyperfine field from the 4f moments of Dy is left out.", "The remaining notes are on the crystal's structure and ground state.", "Dy is calculated as trivalent, with its 4f electrons held in the core, so their moment and levels are left out. Its PAW file is pslibrary's, regenerated with an added f projector that was set by agreement with VASP.", "The gap in r²SCAN is usually too narrow, but the 4f levels that are left out, above all Pr's and Tb's, can really lie inside a wide gap, and make the real one narrower still."], "values": {"sites": {"Na1": {"Vzz_1e21_V_per_m2": -0.134, "asymmetry": 0.03, "Vzz_axis": "at 51° to its shortest bond (to S)", "isotope": "23Na", "quadrupole_coupling_size_MHz": 0.337, "highest_NQR_line_MHz": 0.169}, "Na2": {"Vzz_1e21_V_per_m2": -0.135, "asymmetry": 0.01, "Vzz_axis": "at 51° to its shortest bond (to S)", "isotope": "23Na", "quadrupole_coupling_size_MHz": 0.34, "highest_NQR_line_MHz": 0.17}, "Dy": {"Vzz_1e21_V_per_m2": null}, "Y": {"Vzz_1e21_V_per_m2": 1.49, "asymmetry": 0.01}, "S1": {"Vzz_1e21_V_per_m2": -0.121, "asymmetry": 0.41, "isotope": "33S", "quadrupole_coupling_size_MHz": 0.203, "highest_NQR_line_MHz": 0.104}, "S2": {"Vzz_1e21_V_per_m2": -0.118, "asymmetry": 0.38, "isotope": "33S", "quadrupole_coupling_size_MHz": 0.198, "highest_NQR_line_MHz": 0.101}}}, "structure": {"cell": {"a": 6.882, "b": 11.922, "c": 7.003, "beta": 109.12}, "sites": [["Na", "2a", 0, 0, 0], ["Na", "4g", 0, 0.3333, 0], ["Dy", "2d", 0, 0.5, 0.5], ["Y", "4h", 0, 0.1666, 0.5], ["S", "4i", 0.2432, 0, 0.7285], ["S", "8j", 0.2426, 0.3335, 0.7284]], "relaxed_in": "r²SCAN", "starting_structure": "a calculated one from the Alexandria database"}, "ground_state": {"method": "r²SCAN", "program": "our DFT code", "energy_above_hull_meV_per_atom": 0, "magnetic_order_without_4f_moments": "none"}, "notes_on_the_results": {"notes": ["In 10²¹ V/m², Vzz comes out as +3.02 (asymmetry 0.00) at Dy. That isn't given as a value, since the 4f electrons are frozen as a round shell, which leaves out their own gradient."]}, "run_times": {"this_property": ["Our DFT code, r²SCAN single point with electric field gradients (12 atoms, 160 k-points): 14 s on 4 vCPUs (Intel Xeon)."]}}